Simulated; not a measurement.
{"formula": "VNi6Rh2", "space_group": "C2/m", "property": "plasma frequency and Fermi velocity", "method": {"name": "r²SCAN", "program": "The DFT code and BoltzTraP2 26.3.1", "known_error": "In our tests on 28 metals, its plasma frequencies missed the measured ones by 13% in the median and were mostly too high, most of all in the magnets Fe and FeSn, at 1.7 and 2.6 times the measured."}, "notes": ["BoltzTraP2 interpolated the bands from 3958 irreducible k-points. The sums over the Fermi surface are at 300 K, without spin–orbit coupling. The plasma frequency is Drude's, unscreened. All electrons are taken to have one mean free path λ, which isn't calculated. Correlations that make electrons heavier are left out.", "These are the figures of the magnetic order that is given, and can change much with that order.", "The remaining notes are on the crystal's structure and ground state.", "r²SCAN can give a metal moments that are too large, or that the real one lacks, and can choose the wrong order."], "values": {"plasma_frequency_eV": 3.57, "rms_fermi_velocity_1e5_m_per_s": 2.49, "resistivity_times_mean_free_path_1e-16_ohm_m2": 11.1, "lowest_plasma_frequency_eV": 3.4, "highest_plasma_frequency_eV": 3.88, "resistivity_times_mean_free_path_along_best_axis_1e-16_ohm_m2": 10.2, "resistivity_times_mean_free_path_along_worst_axis_1e-16_ohm_m2": 12.7, "spin_polarisation_of_current_percent": 12}, "structure": {"cell": {"a": 8.179, "b": 3.52, "c": 7.679, "beta": 109.74}, "sites": [["V", "2a", 0, 0, 0], ["Ni", "4i", 0.0039, 0, 0.665], ["Ni", "4i", 0.3322, 0, 0.1124], ["Ni", "4i", 0.3398, 0, 0.451], ["Rh", "4i", 0.3373, 0, 0.7779]], "relaxed_in": "r²SCAN", "starting_structure": "a calculated one from the Alexandria database"}, "ground_state": {"method": "r²SCAN", "program": "dft", "energy_above_hull_meV_per_atom": 55, "magnetic_order": "ferrimagnetic"}, "notes_on_the_results": {"notes": ["The plasma frequency is 3.88 eV at 5° from a and 3.40 across that direction, with a root mean square of 3.57.", "The resistivity times λ is 10.2 × 10⁻¹⁶ Ω m² at 9° from the normal to the bc plane, 10.5 along b and 12.7 at 9° from c, with a harmonic mean of 11.1.", "The mean plasma frequency is 2.66 eV for the majority spin and 2.37 eV for the minority spin, which add in squares. In these sums the two spins have 0.32 and 0.58 states per eV and atom, with root-mean-square velocities of 3.12 and 2.06 × 10⁵ m/s. With one relaxation time, the current's spin polarisation is 12%, in favour of the majority spin."]}, "run_times": {"this_property": ["r²SCAN single point with band energies, 19 runs (9 atoms, 864 k-points, spin-polarised): from 27 s (bands at 440 k-points) to 75 s (bands at 353 k-points) on 16 vCPUs, summing to 15 min.", "BoltzTraP2, band interpolation and Boltzmann transport, 3 runs (9 atoms, 18 bands): from 6 s (184 irreducible k-points) to 13 s (1,412 irreducible k-points) on 4 vCPUs (AMD EPYC), summing to 27 s.", "BoltzTraP2, band interpolation and Boltzmann transport (9 atoms, 18 bands, 3,958 irreducible k-points): 41 s on 32 vCPUs (Intel Xeon).", "Together these used 4.3 vCPU-hours."]}}